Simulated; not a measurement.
{"film": "amorphous In–Ga–Zn oxide (In:Ga:Zn = 2:1:1)", "defect": "an oxygen vacancy", "method": "Plane-wave PAW DFT in VASP 6.6.1, with the potentials In_d, Ga_d_GW, Zn, O and H, at 450 eV, in a periodic amorphous cell of about 72 metal atoms, made self-consistent at the one k-point (¼, ¼, ¼). Each run begins with a rough one in PBEsol, which in a charged cell gives a BRMIX warning, as it starts from neutral atoms. Every run is a single point at a structure that r²SCAN relaxed in our DFT code, in a cell that a learned potential had quenched. A defect's structure is a minimum from a search about one site. It needn't be the lowest there, nor its charge the stable one. The cell has one defect for about 100 O, and a uniform background cancels any charge. Its O are matched to the perfect film's by the least movement, which also names any vacant site, and a distance from the defect is from the nearest of that site and its H. r²SCAN and LAK are meta-GGAs, and HSE06 is a screened hybrid. A shift is a core electron's binding energy, as XPS sees it, less its element's mean in the perfect cell. An initial-state shift has no hole, and is that of the depth of r²SCAN's 1s level, for the metals too. A shift with the hole comes from the cost in total energy of taking an electron from one atom's O 1s, In 3d, Ga 2p or Zn 2p shell and out of the cell, while the valence electrons relax, without spin, and the atoms and the other core electrons are held. That cost less the 1s level's depth is set against its mean over eight O, or two atoms of that metal, drawn at random from the perfect cell, and the difference is added to the initial-state shift. A defect's cell is aligned with the perfect one on the levels of the half of the atoms that lie furthest from the defect. The atoms described are any hydroxyl's O, the nearest metal to any H on metal and, where electrons are trapped, the nearby metal or pair of metals whose spheres gain most s electrons in r²SCAN. Beside an H, those must also match the metals that hold the electrons in our DFT code. If that leaves no O or no metal, the most changed one is added, which is that within 4 Å whose 1s level the defect moves most, up or down. In, Ga and Zn count as bonded to O within 2.65, 2.35 and 2.5 Å, and to H within 2.45, 2.2 and 2.25, and H to O within 1.3.", "film's_making": "The film is modelled by 8 cubic, periodic and stoichiometric cells of 171 atoms, with no surface and no hydrogen of their own. A learned potential cooled each from a melt, at 10 K/ps from 1,900 to 700 K, at no pressure. r²SCAN relaxed the cells to zero pressure, though a cube keeps a shear stress of about 1 GPa, and aged them: it put a vacancy (neutral, and +2) or a proton at each O, or a hydride beside each metal atom, relaxed, undid that and relaxed again, and kept any form that was over 0.04 eV lower with no O–O or metal–metal bond. A wider search can still find lower ones. A sputtered or ALD film isn't made so, and its structure may differ.", "known_errors": "An initial-state shift can have the wrong sign beside a defect: in our first 450 or so defects, r²SCAN's hole added 0.4 to 1.0 eV at a hydroxyl, and took 0.3 to 1.0 eV from a metal with trapped electrons, 0.2 ± 0.1 from a hydride's metal and 0.1 ± 0.2 from an O beside a vacancy. Beside a charged defect that was alone, with no free carriers, the shifts would be roughly 0.2 eV higher for each positive charge and lower for each negative one, which can be 100% of them, and that isn't added. The few drawn atoms leave the zero of the shifts with a hole unsure by about 0.04 eV, or 8% of a shift of 0.5 eV. In five defects' cells, a cutoff of 600 eV or four k-points moved r²SCAN's shifts by at most 0.01 eV, or 2% of their mean size. Between gases, such shifts were within about 5% of those of PySCF with all electrons, though each metal had only two or three gases. No larger cell was tried, and no second code has repeated a film.", "lab_check": "Against hydroxyls' measured O 1s shifts in eight crystalline hydroxides and oxyhydroxides, r²SCAN's were 14% (0.16 eV) off on average, mostly too small, which passes our bar of 25%. LAK's and HSE06's were 12% off. In amorphous InGaZnO₄, ZnGa₂O₄ and ZnAl₂O₄, seven separations of O 1s from a metal's line, less the same in that metal's own oxide, were 92% (0.23 eV) off in r²SCAN, which misses that bar, though the sources themselves scatter by 0.1 to 0.3 eV. The shifts of metal–metal bonds in GaSe and InSe had the right sign and were 33% too small, but are too few for a test. No shift at a vacancy or a hydride was checked.", "series": "XPS shifts: oxygen vacancies in amorphous In–Ga–Zn oxide (In:Ga:Zn = 2:1:1)", "cell": {"name": "cell 7, site 90", "atoms_with_no_defect": "In36 Ga18 Zn18 O99", "side_Å": 13.11, "film's_density_g/cm³": 6.1}, "charge": "+2", "metals_about_the_vacant_site_in_the_perfect_film": "InGa2", "atoms_within_4_Å_of_the_defect_or_described_below,_by_their_numbers_in_this_cell,_xyz_in_Å": "the vacant site: 0.00 0.00 0.00; In 9: 1.22 1.40 -0.70; O 152: -0.94 1.97 -0.74; O 98: 1.10 -0.66 -2.22; Ga 39: -1.74 -0.04 1.89; Ga 40: 0.88 -2.23 -1.25; O 162: -0.41 -1.02 2.51; O 156: 1.39 -2.31 0.51; O 138: -2.74 -0.56 0.38; O 108: 2.75 0.95 0.73; Zn 62: -2.74 1.18 -0.76; O 73: -1.75 1.82 2.01; O 96: -0.87 -2.70 -1.57; Zn 60: -2.53 -1.61 -1.49; O 74: -2.48 0.08 -2.29; O 163: 1.04 3.30 0.63; Zn 56: 0.27 -2.84 2.19; O 72: 2.95 1.45 -1.95; In 16: -1.03 3.58 0.94; O 102: 1.04 3.13 -2.15; Ga 51: -0.79 3.28 -2.12", "atoms": [{"line": "O 1s of atom 152", "is": "the most changed O within 4 Å", "neighbours_(and_how_many_O_each_metal_has)": "Ga at 1.91 Å (4 O), Zn at 1.96 Å (4 O), In at 2.24 Å (6 O), In at 2.33 Å (6 O)", "from_the_defect_Å": 2.3, "in_the_perfect_film": "Ga at 1.83 Å (4 O), Zn at 1.90 Å (4 O), In at 2.11 Å (6 O)", "moved_from_there_Å": 0.58, "initial-state_shift_in_r²SCAN_eV": 0.58, "of_which_the_change_from_the_perfect_film_eV": 0.84, "shift_with_the_hole_eV": {"r²SCAN": 0.5, "LAK": 0.49, "HSE06": 0.54}}, {"line": "In 3d of atom 9", "is": "the most changed metal within 4 Å", "neighbours": "O at 2.14, 2.14, 2.24, 2.27, 2.32 and 2.56 Å; nearest metal Ga at 3.10 Å", "from_the_defect_Å": 1.98, "in_the_perfect_film": "O at 2.05, 2.15, 2.16, 2.19 and 2.22 Å; nearest metal In at 3.11 Å", "moved_from_there_Å": 0.2, "initial-state_shift_in_r²SCAN_eV": 0.91, "of_which_the_change_from_the_perfect_film_eV": 0.62, "shift_with_the_hole_eV": {"r²SCAN": 0.66, "LAK": 0.72, "HSE06": 0.74}}], "other_atoms_within_4_Å": {"columns": "the atom (and its neighbours), its distance from the defect in Å, its initial-state shift in r²SCAN, and the change in that from the perfect film, in eV", "rows": ["O 98 (In3Ga, was In2Ga) 2.56 0.44 0.68", "Ga 39 (4 O) 2.57 0.37 0.35", "Ga 40 (4 O) 2.70 0.07 0.22", "O 162 (InGaZn) 2.74 0.05 0.39", "O 156 (InGaZn) 2.74 0.20 0.18", "O 138 (Ga2Zn2) 2.82 0.75 0.27", "O 108 (In3) 3.00 -0.03 0.30", "Zn 62 (4 O) 3.08 0.07 0.30", "O 73 (In2Ga) 3.22 0.46 0.16", "O 96 (InGaZn2) 3.24 0.20 0.13", "Zn 60 (4 O) 3.34 0.17 0.09", "O 74 (GaZn2) 3.38 -0.47 0.06", "O 163 (In3Zn) 3.52 0.31 -0.20", "Zn 56 (4 O) 3.60 0.11 0.11", "O 72 (In3Zn) 3.82 -0.34 0.01", "In 16 (6 O) 3.84 0.20 0.24", "O 102 (In2GaZn) 3.94 0.20 -0.08", "Ga 51 (4 O) 3.98 -0.06 0.29"]}, "initial-state_shifts_in_r²SCAN_of_the_cell's_98_O": {"mean_change_from_the_perfect_film_of_the_12_within_4_Å_eV": 0.23, "greatest_eV": {"here": 0.99, "at_the_same_sites_in_the_perfect_film": 0.89}, "number_over_+0.8_eV": {"here": 2, "at_the_same_sites_in_the_perfect_film": 2}}, "rough_addition_to_the_shifts_beside_the_defect_if_it_were_alone,_with_no_background_or_free_carriers,_as_a_point_charge_in_the_film's_calculated_static_permittivity_eV": 0.37, "mean_seconds_for_one_hole_on_16_vCPUs,_with_the_last_two_starting_from_r²SCAN's_orbitals": {"the start in PBEsol": 235, "r²SCAN": 406, "LAK": 572, "HSE06": 2738}, "run_times": ["r²SCAN ground state, with core levels and field gradients, in VASP, 2 runs (170 to 171 atoms): 644 to 728 s each on 16 vCPUs (AMD EPYC, Intel Xeon).", "single points with a core hole in r²SCAN, then LAK, then HSE06, in VASP, 2 runs (170 atoms): 3,720 to 4,187 s each on 16 vCPUs (Intel Xeon).", "LAK ground state, with core levels and field gradients, in VASP (170 atoms): 713 s on 16 vCPUs (Intel Xeon).", "HSE06 ground state, with core levels and field gradients, in VASP (170 atoms): 2,904 s on 16 vCPUs (Intel Xeon)."]}